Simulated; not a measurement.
{"formula": "SrLaMgTaO6", "space_group": "Pc", "property": "lattice thermal conductivity", "of": {"temperature_K": 600}, "method": {"name": "the phonons' Boltzmann equation with three-phonon, four-phonon and isotope scattering, and wave-like tunnelling between branches, on forces from r²SCAN", "program": "The DFT code, phono3py 4.13 and FourPhonon 1.3, with our own scripts for the force constants", "known_error": "In our test of r²SCAN near 300 K on 7 crystals with such strongly damped phonons, it was typically a factor of 1.4 from the measured value, and mostly too low."}, "notes": ["The crystal is taken as perfectly ordered, and any mixing of its elements on one kind of site, as in a solid solution, would usually lower the conductivity, and greatly if their masses differ widely.", "The conductivity is a mean over directions, for the perfect lattice as it is at 0 K, whether or not that survives to this temperature.", "The force constants were fitted to the forces in 142 randomly displaced supercells, with Born charges found by perturbation theory with r²SCAN.", "The strongest bonds set the cubic forces' share, which says little of a loosely held atom.", "The carriers' medians are weighted by the heat that each mode carries, and that of the free path needn't be the product of the other two. These medians follow whichever modes still carry the heat, so more scattering can raise them.", "Branches are counted from the lowest at each wavevector.", "The phonons' mesh has 405 wavevectors, and a listed mode's share of the heat is that of all its equivalent wavevectors together. The modes nearest Γ also stand for the longer waves that the mesh misses, so their shares, and those of the lowest frequencies, depend on the mesh.", "Tunnelling between branches is in the conductivity, and is left out of the shares of the heat and of the medians.", "Wavevectors q are in the reciprocal axes of the conventional cell.", "The values leave out spin–orbit coupling.", "The remaining notes are on the crystal's structure and ground state.", "In a wide-gap oxide of Ti, V, Nb, Ta, Mo or W, the gap in r²SCAN is typically 0 to 15% below the measured edge of absorption, by our tests."], "caution": "Some of these results are doubtful; see the notes after them.", "values": {"conductivity_W_per_m_K": 2.1, "conductivity_by_axis_W_per_m_K": {"a": 2.2, "b": 1.9, "c": 2.1}, "isotopically_pure_conductivity_W_per_m_K": 2.1, "conductivity_in_100_nm_grains_W_per_m_K": 1.7, "conductivity_by_axis_within_one_100_nm_grain_W_per_m_K": {"a": 1.8, "b": 1.6, "c": 1.8}, "frequency_below_which_heat_is_carried_in_100_nm_grains_cm-1": {"50%": 58, "90%": 345}, "percent_of_heat_by_the_lowest_three_branches_in_100_nm_grains": 69, "lattice_thermal_diffusivity_mm2_per_s": 0.68, "isochoric_heat_capacity_MJ_per_m3_K": 3.06, "heat_carriers": {"median_free_path_nm": 29, "median_speed_km_per_s": 3.1, "median_lifetime_ps": 6.2, "percent_of_heat_capacity_that_carries_half_the_heat": 0.23}, "frequency_below_which_heat_is_carried_cm-1": {"50%": 51, "90%": 273}, "percent_of_heat_by_frequency_cm-1": {"0 to 50": 47, "50 to 100": 34, "100 to 150": 3, "150 to 200": 3, "200 to 250": 2, "250 to 300": 2, "300 to 350": 2, "350 to 400": 2, "400 to 450": 1, "over 450": 5}, "percent_of_heat_by_branch": {"1": 22, "2": 29, "3": 26, "4": 1, "5": 4, "6": 0, "7 to 60": 19}, "modes_that_carry_the_most_heat": [{"branch": 3, "at": "q = (1/9, 0, 0)", "equivalent_wavevectors": 2, "frequency_cm-1": 51, "speed_km_per_s": 6.0, "lifetime_ps": 12, "percent_of_heat": 5.0}, {"branch": 3, "at": "q = (1/9, 0, −1/5)", "equivalent_wavevectors": 2, "frequency_cm-1": 48, "speed_km_per_s": 6.0, "lifetime_ps": 12, "percent_of_heat": 4.8}, {"branch": 2, "at": "q = (0, 1/9, 0)", "equivalent_wavevectors": 2, "frequency_cm-1": 25, "speed_km_per_s": 3.7, "lifetime_ps": 28, "percent_of_heat": 3.5}, {"branch": 3, "at": "q = (1/9, 1/9, 0)", "equivalent_wavevectors": 4, "frequency_cm-1": 62, "speed_km_per_s": 5.3, "lifetime_ps": 6.3, "percent_of_heat": 3.3}, {"branch": 3, "at": "q = (0, 1/9, 0)", "equivalent_wavevectors": 2, "frequency_cm-1": 37, "speed_km_per_s": 5.3, "lifetime_ps": 12, "percent_of_heat": 3.2}, {"branch": 3, "at": "q = (1/9, 1/9, −1/5)", "equivalent_wavevectors": 4, "frequency_cm-1": 59, "speed_km_per_s": 5.5, "lifetime_ps": 5.8, "percent_of_heat": 3.1}, {"branch": 3, "at": "q = (0, 0, 1/5)", "equivalent_wavevectors": 2, "frequency_cm-1": 50, "speed_km_per_s": 5.7, "lifetime_ps": 7.8, "percent_of_heat": 2.9}, {"branch": 1, "at": "q = (0, 0, 1/5)", "equivalent_wavevectors": 2, "frequency_cm-1": 30, "speed_km_per_s": 3.5, "lifetime_ps": 21, "percent_of_heat": 2.9}], "heat_capacity_weighted_anharmonic_linewidth_percent_of_frequency": 6.2, "cubic_forces_at_classical_thermal_displacements_percent_of_harmonic": 20, "four_phonon_percent_of_heat_carrying_phonons_scattering": 11, "tunnelling_percent_of_conductivity": 34}, "structure": {"cell": {"a": 5.629, "b": 5.666, "c": 9.751, "beta": 125.24}, "sites": [["Sr", "2a", 0, 0.2248, 0], ["La", "2a", 0.4856, 0.2854, 0.4982], ["Mg", "2a", 0.2448, 0.248, 0.7501], ["Ta", "2a", 0.7448, 0.247, 0.2497], ["O", "2a", 0.0004, 0.4804, 0.7882], ["O", "2a", 0.068, 0.0427, 0.2914], ["O", "2a", 0.4407, 0.4652, 0.2169], ["O", "2a", 0.5013, 0.0345, 0.7092], ["O", "2a", 0.5651, 0.2691, 0.0067], ["O", "2a", 0.9074, 0.2355, 0.4943]], "relaxed_in": "r²SCAN", "starting_structure": "a calculated one from the Materials Project"}, "ground_state": {"method": "r²SCAN", "program": "dft", "energy_above_hull_meV_per_atom": 0, "magnetic_order": "none"}, "notes_on_the_results": {"notes": ["The conductivity would be 9% higher without four-phonon scattering, and unchanged in the relaxation-time approximation.", "Our own correction for the longest sound waves, which phono3py's mesh samples poorly, gives 14% of the conductivity.", "The grains' walls are taken to scatter every phonon. The conductivity in grains includes 0.69 W/(m K) of tunnelling, which was calculated again with the walls' scattering added to the modes' widths. The values by axis within one grain include tunnelling.", "Tunnelling isn't calculated again for the mean values without four-phonon scattering and with one isotope of each element, but is held at 0.69 W/(m K).", "By the fitted force constants, the lowest optical mode at Γ is 81 cm⁻¹, moving the atoms mostly along b, with 71% of its kinetic energy on La and 20% on Ta; and the lowest mode of the waves that double the cell, at q = (0, 0, 1/2), is 65 cm⁻¹, moving the atoms mostly along b, with 40% of its kinetic energy on La, 28% on Ta, 17% on Sr and 12% on O. A mode can be low because its atoms are heavy, so these shares needn't show which atom is held most loosely.", "At 600 K its phonons are strongly damped. Heat then also shifts their frequencies, which is left out, and can change the value by a third or more.", "A separate calculation of its harmonic spectrum, by frozen waves, found no imaginary mode at its own wavevectors."]}, "run_times": {"this_property": ["Drawing of randomly displaced supercells: 4 s on 4 vCPUs (AMD EPYC).", "r²SCAN single point, 144 runs: from 8 s (60 atoms, 6 k-points) to 28 s (100 atoms, 4 k-points) on 16 vCPUs (AMD EPYC), summing to 36 min.", "r²SCAN single point, 2 runs (60 atoms, 4 k-points): 16 to 17 s each on 4 vCPUs (AMD EPYC).", "r²SCAN DFPT permittivity and Born charges with their ground state (20 atoms, 36 k-points, further k-points of its own for the field's response): 15 s on 16 vCPUs (AMD EPYC).", "phono3py and FourPhonon, phonon Boltzmann transport with three-phonon scattering and randomly sampled four-phonon processes, after a fit of force constants to given forces (20 atoms, 405 three-phonon q-points): 13 min on 16 vCPUs (AMD EPYC).", "Together these used 13 vCPU-hours."]}}